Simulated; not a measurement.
{"formula": "NaPbClF2", "space_group": "Cmcm", "property": "orbital make-up of the electronic states", "method": {"name": "r²SCAN, with Löwdin's projections of the states", "program": "our DFT code", "known_error": "In our tests on 61 crystals, our DFT code and VASP agreed within 0.05 eV on a centre and 1 point on a share nine times in ten, but another choice of orbitals often changes a share by 10 to 60% of itself, and typically moves a centre by 0.1 eV, or by 0.3 for an early metal's d and 0.7 for a metal's p."}, "notes": ["Our DFT code projects the states on free atoms' orbitals, made orthogonal by Löwdin's method, and our own script averages over energy, so counts and shares are approximate.", "A shell's centre is the mean energy of the middle 80% of its filled states, over all its element's atoms, and its marks are the means around their 10% and 90% points. Its count includes its share of the bonds, so a formally empty shell has one too.", "What a shell has below the lowest energy that is counted, as in the 2s bands of N, O and F, is left out, so its count can be short.", "Energies are from the valence-band top, and states are counted down to −12 eV, or −17 for Pb 6s. A shell may have gaps between its marks, so its centre is a mean and needn't be a level. Weight in a distant band can pull a mark far out, and the centre too.", "The shares of the highest filled and the lowest empty state are means over any states that are degenerate with them. Those within 0.3 eV can differ, since a flatter band nearby can outweigh that state.", "The rest of the states lies in shells that aren't named, such as most elements' outer s, or in no orbital, as between the atoms. Most metals' empty p shells aren't projected on, so their neighbours' counts and shares take in part of that weight.", "These states are calculated without spin–orbit coupling, which would split Pb 6p.", "The remaining notes are on the crystal's structure and ground state.", "Without spin–orbit coupling, the gap in r²SCAN of a halide of Tl or Pb is typically about 10% too narrow.", "With spin–orbit coupling a gap in r²SCAN is usually too narrow, so it needn't be nearer the real one than the gap without."], "values": {"filled_shells": {"Pb 6s": {"electrons_per_atom": 1.9, "centre_eV": -4.93, "lower_mark_eV": -6.9, "upper_mark_eV": -0.2}, "Pb 6p": {"electrons_per_atom": 0.8, "centre_eV": -2.9, "lower_mark_eV": -3.9, "upper_mark_eV": -1.2}, "Cl 3p": {"electrons_per_atom": 5.6, "centre_eV": -1.01, "lower_mark_eV": -2.4, "upper_mark_eV": -0.3}, "F 2p": {"electrons_per_atom": 5.7, "centre_eV": -2.99, "lower_mark_eV": -4.5, "upper_mark_eV": -2.0}}, "shares_within_0.3_eV_of_the_valence_band_top_percent": {"Cl 3p": 58, "Pb 6s": 23, "F 2p": 17, "Pb 6p": 1, "the rest": 1}, "shares_within_0.3_eV_of_the_conduction_band_bottom_percent": {"Pb 6p": 68, "F 2p": 5, "Cl 3p": 2, "Pb 6s": 1, "the rest": 25}, "shares_of_the_highest_filled_state_percent": {"Cl 3p": 57, "Pb 6s": 23, "F 2p": 18, "Pb 6p": 1, "the rest": 1}, "shares_of_the_lowest_empty_state_percent": {"Pb 6p": 63, "F 2p": 3, "Cl 3p": 3, "the rest": 31}}, "structure": {"cell": {"a": 5.637, "b": 12.105, "c": 5.553}, "sites": [["Na", "4c", 0, 0.0838, 0.25], ["Pb", "4c", 0, 0.3858, 0.25], ["Cl", "4c", 0, 0.7561, 0.25], ["F", "8e", 0.26, 0, 0]], "relaxed_in": "r²SCAN", "starting_structure": "a calculated one from the Open Quantum Materials Database"}, "ground_state": {"method": "r²SCAN", "program": "our DFT code", "energy_above_hull_meV_per_atom": 25, "magnetic_order": "none"}, "run_times": {"this_property": ["Our DFT code, r²SCAN single point with density of states (10 atoms, 5×5×5 k-mesh, 1,210-point k-mesh for the density of states): 16 s on 16 vCPUs (Intel Xeon)."]}}